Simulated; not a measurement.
{"formula": "LaMo2B6", "space_group": "Immm", "property": "orbital make-up of the electronic states", "method": {"name": "r²SCAN, with Löwdin's projections of the states", "program": "our DFT code", "known_error": "In our tests on 61 crystals, our DFT code and VASP agreed within 0.05 eV on a centre and 1 point on a share nine times in ten, but another choice of orbitals often changes a share by 10 to 60% of itself, and typically moves a centre by 0.1 eV, or by 0.3 for an early metal's d and 0.7 for a metal's p."}, "notes": ["Our DFT code projects the states on free atoms' orbitals, made orthogonal by Löwdin's method, and our own script averages over energy, so counts and shares are approximate.", "A shell's centre is the mean energy of the middle 80% of its filled states, over all its element's atoms, and its marks are the means around their 10% and 90% points. Its count includes its share of the bonds, so a formally empty shell has one too.", "Energies are from the Fermi level, and states are counted down to −12 eV, or −17 for La 5d, Mo 4d and B 2p. A shell may have gaps between its marks, so its centre is a mean and needn't be a level. Weight in a distant band can pull a mark far out, and the centre too.", "Densities of states are of both spins, and are converged to about 5%, except beside narrow peaks and in dips. Those at the Fermi level are averaged over about 0.1 eV, so beside a steep edge they take in its tail.", "The rest of the states lies in shells that aren't named, such as most elements' outer s, or in no orbital, as between the atoms. Most metals' empty p shells aren't projected on, so their neighbours' counts and shares take in part of that weight.", "The d shell of La is wide enough to take in part of the neighbours' states, so its weight in the filled states and at the Fermi level can be too high.", "The f shell of La is empty in the free atom, so its count is mixed in from other states, and its weight in the filled states and at the Fermi level depends much on the projection."], "values": {"filled_shells": {"La 5d": {"electrons_per_atom": 2.0, "centre_eV": -3.72, "lower_mark_eV": -10.2, "upper_mark_eV": -0.8}, "La 4f": {"electrons_per_atom": 0.3, "centre_eV": -1.68, "lower_mark_eV": -5.9, "upper_mark_eV": -0.2}, "Mo 4d": {"electrons_per_atom": 5.0, "centre_eV": -3.72, "lower_mark_eV": -8.5, "upper_mark_eV": -0.7}, "B 2p": {"electrons_per_atom": 2.4, "centre_eV": -4.76, "lower_mark_eV": -9.5, "upper_mark_eV": -1.6}}, "states_at_the_fermi_level_per_eV_per_atom": 0.33, "mean_states_per_eV_per_atom_in_ranges_from_the_fermi_level": {"−1.5 to 0 eV": 0.3, "−0.3 to 0 eV": 0.31, "0 to 0.3 eV": 0.32, "0 to 1.5 eV": 0.31}, "shares_at_the_fermi_level_percent": {"Mo 4d": 52, "B 2p": 29, "La 4f": 7, "La 5d": 6, "the rest": 6}, "states_at_the_fermi_level_per_eV_per_atom_of_its_element": {"La 5d": 0.16, "La 4f": 0.19, "Mo 4d": 0.77, "B 2p": 0.14}}, "structure": {"cell": {"a": 3.195, "b": 7.029, "c": 8.606}, "sites": [["La", "2a", 0, 0, 0], ["Mo", "4j", 0.5, 0, 0.345], ["B", "4h", 0, 0.1539, 0.5], ["B", "8l", 0, 0.2367, 0.305]], "relaxed_in": "r²SCAN", "starting_structure": "a calculated one from the Alexandria database"}, "ground_state": {"method": "r²SCAN", "program": "our DFT code", "energy_above_hull_meV_per_atom": 67, "magnetic_order": "none"}, "notes_on_the_results": {"notes": ["Within 1.5 eV of the Fermi level the density of states, per eV and atom and averaged over about 0.1 eV, is highest (0.45) at the upper end of that range. Within 1.5 eV of the Fermi level it is lowest (0.15) at −1.45 eV."]}, "run_times": {"this_property": ["Our DFT code, r²SCAN single point with density of states (9 atoms, 12×12×12 k-mesh, 23×23×23 k-mesh for the density of states): 25 s on 16 vCPUs (AMD EPYC)."]}}